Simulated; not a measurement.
{"formula": "ScPdAgGa", "space_group": "F-43m", "property": "relaxed structure and formation energy", "method": {"name": "r²SCAN", "program": "dft", "known_error": "On alloys and other crystals with few anions or none in our tests, it missed measured formation enthalpies by 0.05 eV per atom and volumes by 1.5% on average. Its competing phases and elements may have used any of our builds. Put on one zero, their energies agreed within 0.13 meV per atom in nine of ten, but about one magnetic run in fifty ended in another state."}, "notes": ["A learned potential took the relaxation's first steps, and DFT finished it. No distortion of lower symmetry was looked for, except any that an order of spins or orbitals brings, so the crystal may be unstable against one.", "The hull is built from a list of measured and predicted phases of these elements, in the same method. Most of those were relaxed by a learned potential and then loosely by DFT, which in a few left the potential's cell as it was.", "In our tests the cohesive energies of 22 transition metals missed by 0.4 eV per atom on average, and a compound carries its elements' errors in proportion.", "The states at the Fermi level are averaged over about 0.1 eV.", "The formation energy is relative to hcp Sc (ferromagnetic in r²SCAN, unlike the real metal; the moments lower that metal by about 40 meV per Sc atom), fcc Pd (ferromagnetic in r²SCAN, unlike the real metal; the moments lower that metal by about 10 meV per Pd atom), fcc Ag and α-Ga.", "Our list of phases has no other structure of this formula, so none was compared."], "values": {"formation_energy_eV_per_atom": -0.569, "energy_above_hull_meV_per_atom": 100, "cohesive_energy_eV_per_atom": 4.03, "band_gap_eV": 0.0, "states_at_fermi_level_per_eV_per_atom": 0.48, "unenhanced_sommerfeld_coefficient_mJ_per_K2_per_mol_of_atoms": 1.13, "density_g_per_cm3": 8.18, "volume_Å3_per_atom": 16.69, "magnetic_order": "none", "dimensions_of_bonding": 3, "is_polar": false, "nearest_neighbours_Å": {"Pd–Ga": 2.79, "Sc–Ag": 2.79, "Sc–Pd": 2.79}, "neighbours": {"Sc": "4 Pd at 2.79 Å, 4 Ag at 2.79 Å and 6 Ga at 3.22 Å", "Pd": "4 Sc at 2.79 Å, 4 Ga at 2.79 Å and 6 Ag at 3.22 Å", "Ag": "4 Sc at 2.79 Å, 4 Ga at 2.79 Å and 6 Pd at 3.22 Å", "Ga": "4 Pd at 2.79 Å, 4 Ag at 2.79 Å and 6 Sc at 3.22 Å"}, "lowest_mixture_of_other_formulas": [{"formula": "ScPdGa", "space_group": "Pnma", "share_of_atoms": 0.75, "formation_energy_eV_per_atom": -0.892, "structure_is_from": "the Materials Project"}, {"formula": "Ag", "share_of_atoms": 0.25}], "energy_above_that_mixture_meV_per_atom": 100}, "structure": {"cell": {"a": 6.44}, "sites": [["Sc", "4a", 0, 0, 0], ["Pd", "4c", 0.25, 0.25, 0.25], ["Ag", "4d", 0.75, 0.75, 0.75], ["Ga", "4b", 0.5, 0.5, 0.5]], "relaxed_in": "r²SCAN", "before_relaxation": {"source": "a calculated one from the Open Quantum Materials Database", "space_group": "F-43m", "cell": {"a": 6.497}, "sites": [["Sc", "4a", 0, 0, 0], ["Pd", "4c", 0.25, 0.25, 0.25], ["Ag", "4d", 0.75, 0.75, 0.75], ["Ga", "4b", 0.5, 0.5, 0.5]]}}, "notes_on_the_results": {"notes": ["No lower state came from starting with parallel or opposed spins."]}, "run_times": {"relaxation_and_ground_state": ["The learned potential PET-MAD, first guess at the structure, which DFT may not use (4 atoms): 11 s on 4 vCPUs (AMD EPYC).", "r²SCAN single point, 7 runs: from 5 s (4 atoms, 5×5×5 k-mesh, spin-polarised) to 20 s (8 atoms, 256 k-points, spin-polarised, light settings) on 4 vCPUs (Intel Xeon), summing to 70 s.", "r²SCAN relaxation, 2 runs (4 atoms, 4 steps): 10 s (8×8×8 k-mesh) and 22 s (15×15×15 k-mesh) on 4 vCPUs (Intel Xeon).", "r²SCAN single point with band energies (4 atoms, 9×9×9 k-mesh, bands at 132 k-points): 10 s on 4 vCPUs (Intel Xeon).", "Together these used 8.2 vCPU-minutes."]}}